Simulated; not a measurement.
{"formula": "Ti9Ga2Al", "space_group": "P4/mmm", "property": "magnetic moments under pressure", "method": {"name": "r²SCAN, from cells of slightly less and more volume with the shape and atoms relaxed, at 0 K", "program": "dft", "known_error": "In our tests of r²SCAN on three strongly magnetic metals, the net moment's fall with pressure was within 12% of the measured one in two of them, but three times too small in YFe₂, and in 29 crystals whose d ln m/d ln V was 1 or more, another meta-GGA found no magnetic order in half, and typically differed by a factor of two in the rest."}, "caution": "The crystal's structure or ground state is in some doubt; see the notes after the results.", "values": {"log_moment_slope_with_log_volume": 6.15, "hydrostatic_bulk_modulus_GPa": 111}, "structure": {"cell": {"a": 4.036, "c": 12.014}, "sites": [["Ti", "1a", 0, 0, 0], ["Ti", "2e", 0, 0.5, 0.5], ["Ti", "2g", 0, 0, 0.3352], ["Ti", "4i", 0, 0.5, 0.1681], ["Ga", "2h", 0.5, 0.5, 0.3341], ["Al", "1c", 0.5, 0.5, 0]], "relaxed_in": "r²SCAN", "starting_structure": "a calculated one from the Alexandria database"}, "ground_state": {"method": "r²SCAN", "program": "dft", "energy_above_hull_meV_per_atom": 17, "magnetic_order": "antiferromagnetic"}, "notes_on_the_results": {"notes": ["With 2% less and more volume (steps of 0.02 in ln V), and the shape and atoms relaxed, in the same magnetic order, the pressure changes by +2.31 and −2.14 GPa, which is a bulk modulus of 111 GPa. Each 1% of volume changes a by 0.37% and c by 0.26%.", "The integral of the spin density's size, which is 0.34 μB per atom, changes by −12.82% when squeezed and by +11.78% when stretched, so d ln m/d ln V is 6.15.", "The remaining notes are on the crystal's structure and ground state.", "DFT often gives a metal weak moments that the real one lacks, so this one's may not be real."]}, "run_times": {"this_property": ["r²SCAN relaxation in a fixed cell, 5 runs (24 atoms, 242 k-points, spin-polarised): from 55 s (1 step) to 93 s (3 steps) on 16 vCPUs (AMD EPYC), summing to 6.1 min."]}}